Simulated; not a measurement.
{"formula": "MgRh3B2", "space_group": "P6/mmm", "property": "electric field gradients and quadrupole couplings", "method": {"name": "r²SCAN", "program": "dft", "known_error": "In our tests on 74 crystals, 83 quadrupole couplings of various elements lay typically 10% from the measured ones, and within 25% four times in five, though small ones can be far off."}, "notes": ["The gradients are for atoms at rest. Vzz is the tensor's principal value of largest size. A coupling is the size of eQVzz/h, for the isotope's tabulated quadrupole moment Q (Stone, IAEA, INDC(NDS)-0833, 2021)."], "caution": "Some of these results are doubtful; see the notes after them.", "structure": {"cell": {"a": 5.494, "c": 2.868}, "sites": [["Mg", "1a", 0, 0, 0], ["Rh", "3g", 0.5, 0, 0.5], ["B", "2c", "1/3", "2/3", 0]], "relaxed_in": "r²SCAN", "starting_structure": "a calculated one, made by putting other elements into a structure from the Materials Project or the Crystallography Open Database and relaxing it with the learned potential PET-OMat"}, "values": {"sites": {"Mg": {"Vzz_1e21_V_per_m2": -0.13, "asymmetry": 0.0, "isotope": "25Mg", "quadrupole_coupling_size_MHz": 0.607, "highest_NQR_line_MHz": 0.182}, "Rh": {"Vzz_1e21_V_per_m2": -3.77, "asymmetry": 0.04}, "B": {"Vzz_1e21_V_per_m2": -0.04, "asymmetry": 0.0, "Vzz_axis": "along c", "isotope": "11B", "quadrupole_coupling_size_MHz": 0.04, "highest_NQR_line_MHz": 0.02}}}, "ground_state": {"method": "r²SCAN", "program": "dft", "energy_above_hull_meV_per_atom": 23, "magnetic_order": "none"}, "notes_on_the_results": {"notes": ["By Löwdin's projections, B's p orbital along the axis of Vzz holds 0.82 electrons, and the two across it 0.87 each on average. These counts move charge from anions to cations, so they compare only between sites with like neighbours, and to about 0.03 electron. In our tests an imbalance of under 0.2 electron followed the gradient poorly.", "At Mg and Rh, a coarser mesh of k-points may change the gradient by up to a quarter, or by 0.04 × 10²¹ V/m² where it is small."]}, "run_times": {"this_property": ["r²SCAN single point with electric field gradients, 2 runs (6 atoms): 14 s (3,168 k-points) and 22 s (6,300 k-points) on 4 vCPUs (AMD EPYC).", "r²SCAN single point (6 atoms, 1,377 k-points): 10 s on 4 vCPUs (AMD EPYC).", "Together these used 3.1 vCPU-minutes."]}}